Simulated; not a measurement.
{"formula": "V12Sn3Si", "space_group": "Pmmm", "property": "orbital make-up of the electronic states", "method": {"name": "r²SCAN, with Löwdin's projections of the states", "program": "our DFT code", "known_error": "In our tests on 61 crystals, our DFT code and VASP agreed within 0.05 eV on a centre and 1 point on a share nine times in ten, but another choice of orbitals often changes a share by 10 to 60% of itself, and typically moves a centre by 0.1 eV, or by 0.3 for an early metal's d and 0.7 for a metal's p."}, "notes": ["Our DFT code projects the states on free atoms' orbitals, made orthogonal by Löwdin's method, and our own script averages over energy, so counts and shares are approximate.", "A shell's centre is the mean energy of the middle 80% of its filled states, over all its element's atoms, and its marks are the means around their 10% and 90% points. Its count includes its share of the bonds, so a formally empty shell has one too.", "Energies are from the Fermi level, and states are counted down to −17 eV. A shell may have gaps between its marks, so its centre is a mean and needn't be a level. Weight in a distant band can pull a mark far out, and the centre too.", "Densities of states are of both spins, and are converged to about 5%, except beside narrow peaks and in dips. Those at the Fermi level are averaged over about 0.1 eV, so beside a steep edge they take in its tail.", "The rest of the states lies in shells that aren't named, such as most elements' outer s, or in no orbital, as between the atoms. Most metals' empty p shells aren't projected on, so their neighbours' counts and shares take in part of that weight.", "These states are calculated without spin–orbit coupling, which would split Sn 5p.", "The remaining notes are on the crystal's structure and ground state.", "r²SCAN can give a metal moments that are too large, or that the real one lacks, and can choose the wrong order."], "values": {"filled_shells": {"V 3d": {"electrons_per_atom": 4.0, "centre_eV": -1.47, "lower_mark_eV": -3.6, "upper_mark_eV": -0.3}, "Sn 5s": {"electrons_per_atom": 1.3, "centre_eV": -8.61, "lower_mark_eV": -9.5, "upper_mark_eV": -6.0}, "Sn 5p": {"electrons_per_atom": 3.3, "centre_eV": -3.43, "lower_mark_eV": -5.1, "upper_mark_eV": -1.4}, "Si 3p": {"electrons_per_atom": 3.2, "centre_eV": -3.51, "lower_mark_eV": -5.0, "upper_mark_eV": -1.7}}, "states_at_the_fermi_level_per_eV_per_atom": 0.87, "mean_states_per_eV_per_atom_in_ranges_from_the_fermi_level": {"−1.5 to 0 eV": 1.19, "−0.3 to 0 eV": 1.08, "0 to 0.3 eV": 0.8, "0 to 1.5 eV": 0.75}, "shares_at_the_fermi_level_percent": {"V 3d": 89, "Sn 5p": 3, "Si 3p": 1, "the rest": 7}, "states_at_the_fermi_level_per_eV_per_atom_of_its_element": {"V 3d": 1.03, "Sn 5s": 0.01, "Sn 5p": 0.13, "Si 3p": 0.11}}, "structure": {"cell": {"a": 4.893, "b": 4.91, "c": 9.78}, "sites": [["V", "2i", 0.2497, 0, 0], ["V", "2j", 0.2693, 0, 0.5], ["V", "2r", 0, 0.5, 0.128], ["V", "2r", 0, 0.5, 0.3826], ["V", "4v", 0.5, 0.2578, 0.2659], ["Sn", "1f", 0.5, 0.5, 0], ["Sn", "2q", 0, 0, 0.2529], ["Si", "1h", 0.5, 0.5, 0.5]], "relaxed_in": "r²SCAN", "starting_structure": "a calculated one, made by putting other elements into a structure from the Materials Project or the Crystallography Open Database and relaxing it with the learned potential PET-OMat"}, "ground_state": {"method": "r²SCAN", "program": "our DFT code", "energy_above_hull_meV_per_atom": 34, "magnetic_order": "antiferromagnetic"}, "notes_on_the_results": {"notes": ["Within 1.5 eV of the Fermi level the density of states, per eV and atom and averaged over about 0.1 eV, is highest (1.43) at −0.45 eV. It stays above half of that from −2.12 to +0.23 eV, which reaches beyond those 1.5 eV. Within 1.5 eV of the Fermi level it is lowest (0.52) at +0.35 eV."]}, "run_times": {"this_property": ["Our DFT code, r²SCAN single point with density of states (32 atoms, 112 k-points, 686-point k-mesh for the density of states, spin-polarised): 11 min on 16 vCPUs (AMD EPYC)."]}}